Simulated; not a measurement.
{"series": "Ions by the loss of NH3 from Ga(NH3)X2, in the gas", "what_changes": "the ligand X", "about": "These values are gathered from the members' own records, and the series may have further members that aren't given here. A pair of members is compared in the methods that have both. The methods disagree on it if two put it in opposite orders, each by more than any stated margin, and it's otherwise too close to tell if one is within that margin. Signs are counted likewise. A percentage is null where the mean size is within the margin. Agreement between methods doesn't show that they're right.", "quantities": [{"quantity": "the threshold at 0 K of dissociative ionisation, in eV", "methods_and_checks": ["A threshold is the least energy that an electron has to bring for the parts at rest, with no barrier or resonance calculated, and a negative one means that the step gives out energy. Single points in PySCF, in a triple-zeta basis with diffuse functions (quadruple zeta for CCSD(T)), on ωB97X-D3(BJ) structures, with a shared spin–orbit shift and, unless the value is vertical, zero-point energy. A member may never have been made. Each ion has the lowest form that any start reached. Other isomers weren't searched for, and may lie lower. The check that follows covers only the members that are marked as within it. On 16 measured thresholds of dissociative ionisation (of halomethanes, three hydrides and three carbonyls), ωB97M-V is off by a mean of 0.25 eV (2.1%), which passes the limit of 3% that was set beforehand, as do its trends."], "members": [{"member": "e⁻ + GaH2(NH3) → GaH2⁺ + NH3 + 2 e⁻ (X = H)", "ωB97M-V": 7.62, "PBE0-D3(BJ)": 7.76, "r²SCAN-D4": 7.92, "B2GP-PLYP-D3(BJ)": 7.65, "CCSD(T)": 7.7}, {"member": "e⁻ + GaMe2(NH3) → GaMe2⁺ + NH3 + 2 e⁻ (X = Me)", "ωB97M-V": 6.41, "PBE0-D3(BJ)": 6.47, "r²SCAN-D4": 6.6, "B2GP-PLYP-D3(BJ)": 6.42, "CCSD(T)": 6.54}, {"member": "e⁻ + GaCl2(NH3) → GaCl2⁺ + NH3 + 2 e⁻ (X = Cl)", "ωB97M-V": 9.04, "PBE0-D3(BJ)": 9.11, "r²SCAN-D4": 9.24, "B2GP-PLYP-D3(BJ)": 9.04, "CCSD(T)": 9.06}], "agreement": {"margin": 0.05, "all methods": {"on_each_member's_sign": {"agree": 3, "disagree": 0}, "on_each_pair's_order": {"agree": 3, "disagree": 0}}, "PBE0-D3(BJ) against ωB97M-V": {"on_each_member's_sign": {"agree": 3, "disagree": 0}, "on_each_pair's_order": {"agree": 3, "disagree": 0}, "mean_difference": 0.09, "mean_absolute_difference_as_percent_of_the_mean_size": 1.2, "mean_absolute_difference_in_changes_between_members_as_percent_of_their_mean_size": 3.0}, "r²SCAN-D4 against ωB97M-V": {"on_each_member's_sign": {"agree": 3, "disagree": 0}, "on_each_pair's_order": {"agree": 3, "disagree": 0}, "mean_difference": 0.23, "mean_absolute_difference_as_percent_of_the_mean_size": 3.0, "mean_absolute_difference_in_changes_between_members_as_percent_of_their_mean_size": 4.2}, "B2GP-PLYP-D3(BJ) against ωB97M-V": {"on_each_member's_sign": {"agree": 3, "disagree": 0}, "on_each_pair's_order": {"agree": 3, "disagree": 0}, "mean_difference": 0.0133, "mean_absolute_difference_as_percent_of_the_mean_size": 0.2, "mean_absolute_difference_in_changes_between_members_as_percent_of_their_mean_size": 1.1}, "CCSD(T) against ωB97M-V": {"on_each_member's_sign": {"agree": 3, "disagree": 0}, "on_each_pair's_order": {"agree": 3, "disagree": 0}, "mean_difference": 0.0767, "mean_absolute_difference_as_percent_of_the_mean_size": 1.0, "mean_absolute_difference_in_changes_between_members_as_percent_of_their_mean_size": 4.2}}}, {"quantity": "the threshold at 0 K of dissociative attachment, with the electron on what remains, in eV", "methods_and_checks": ["A threshold is the least energy that an electron has to bring for the parts at rest, with no barrier or resonance calculated, and a negative one means that the step gives out energy. Single points in PySCF, in a triple-zeta basis with diffuse functions (quadruple zeta for CCSD(T)), on ωB97X-D3(BJ) structures, with a shared spin–orbit shift and, unless the value is vertical, zero-point energy. A member may never have been made. Each ion has the lowest form that any start reached. Other isomers weren't searched for, and may lie lower. Thresholds of attachment aren't checked against measurements."], "members": [{"member": "e⁻ + GaH2(NH3) → GaH2⁻ + NH3 (X = H)", "ωB97M-V": -0.52, "PBE0-D3(BJ)": -0.4, "r²SCAN-D4": -0.34, "B2GP-PLYP-D3(BJ)": -0.38, "CCSD(T)": -0.49}, {"member": "e⁻ + GaMe2(NH3) → GaMe2⁻ + NH3 (X = Me)", "ωB97M-V": -0.45, "PBE0-D3(BJ)": -0.33, "r²SCAN-D4": -0.29, "B2GP-PLYP-D3(BJ)": -0.38, "CCSD(T)": -0.46}, {"member": "e⁻ + GaCl2(NH3) → GaCl2⁻ + NH3 (X = Cl)", "ωB97M-V": -2.2, "PBE0-D3(BJ)": -2.04, "r²SCAN-D4": -1.97, "B2GP-PLYP-D3(BJ)": -2.1, "CCSD(T)": -2.16}], "agreement": {"margin": 0.05, "all methods": {"on_each_member's_sign": {"agree": 3, "disagree": 0}, "on_each_pair's_order": {"agree": 2, "disagree": 0, "too_close_to_tell": 1}}, "PBE0-D3(BJ) against ωB97M-V": {"on_each_member's_sign": {"agree": 3, "disagree": 0}, "on_each_pair's_order": {"agree": 3, "disagree": 0}, "mean_difference": 0.133, "mean_absolute_difference_as_percent_of_the_mean_size": 12.6, "mean_absolute_difference_in_changes_between_members_as_percent_of_their_mean_size": 2.3}, "r²SCAN-D4 against ωB97M-V": {"on_each_member's_sign": {"agree": 3, "disagree": 0}, "on_each_pair's_order": {"agree": 2, "disagree": 0, "too_close_to_tell": 1}, "mean_difference": 0.19, "mean_absolute_difference_as_percent_of_the_mean_size": 18.0, "mean_absolute_difference_in_changes_between_members_as_percent_of_their_mean_size": 4.0}, "B2GP-PLYP-D3(BJ) against ωB97M-V": {"on_each_member's_sign": {"agree": 3, "disagree": 0}, "on_each_pair's_order": {"agree": 2, "disagree": 0, "too_close_to_tell": 1}, "mean_difference": 0.103, "mean_absolute_difference_as_percent_of_the_mean_size": 9.8, "mean_absolute_difference_in_changes_between_members_as_percent_of_their_mean_size": 4.0}, "CCSD(T) against ωB97M-V": {"on_each_member's_sign": {"agree": 3, "disagree": 0}, "on_each_pair's_order": {"agree": 2, "disagree": 0, "too_close_to_tell": 1}, "mean_difference": 0.02, "mean_absolute_difference_as_percent_of_the_mean_size": 2.5, "mean_absolute_difference_in_changes_between_members_as_percent_of_their_mean_size": 2.9}}}]}